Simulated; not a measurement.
{"formula": "Sc2ZrNi9", "space_group": "P6_3/mmc", "property": "Bader charges", "method": {"name": "r²SCAN, with Bader's analysis of the density", "program": "our DFT code", "known_error": "In our tests on over 100 crystals, our DFT code's and VASP's mean charges of an element differed by 0.01 e in the median, and by about 0.3 e at most, in perchlorates, where our DFT code's match a calculation with all the electrons."}, "notes": ["Sites are numbered by element in the order of the structure's list, and are given only where an element's atoms differ by 0.05 e or more.", "A Bader charge is not an oxidation state: in a salt it's usually smaller, and in an alloy it also counts how the atoms share the space.", "Our own script averages the atoms' charges, and gives any maximum of the density on a bond between two like atoms of a non-metal or metalloid to those atoms.", "Electrons between the atoms, as in an electride, count as an atom's unless the density has a maximum there."], "caution": "The crystal's structure or ground state is in some doubt; see the notes after the results.", "values": {"mean_charges_e": {"Sc": 1.53, "Zr": 1.68, "Ni": -0.53}, "charges_of_unlike_sites_e": {"Ni1": -0.66, "Ni2": -0.38, "Ni3": -0.42, "Ni4": -0.55}, "mean_basin_volumes_Å3": {"Sc": 10.4, "Zr": 14.0, "Ni": 13.3}}, "structure": {"cell": {"a": 4.763, "c": 15.711}, "sites": [["Sc", "4f", "1/3", "2/3", 0.0412], ["Zr", "2c", "1/3", "2/3", 0.25], ["Ni", "2a", 0, 0, 0], ["Ni", "2b", 0, 0, 0.25], ["Ni", "2d", "1/3", "2/3", 0.75], ["Ni", "12k", 0.1676, 0.3352, 0.6245]], "relaxed_in": "r²SCAN", "starting_structure": "a calculated one from the Alexandria database"}, "ground_state": {"method": "r²SCAN", "program": "our DFT code", "energy_above_hull_meV_per_atom": 14, "magnetic_order": "ferromagnetic", "kind_of_order_is_decided_in_this_method": false}, "notes_on_the_results": {"notes": ["The remaining notes are on the crystal's structure and ground state.", "The magnetic order is undecided, since the lowest states are too close to rank with confidence. DFT often gives a metal weak moments that the real one lacks, so this one's may not be real."]}, "run_times": {"this_property": ["Our DFT code, r²SCAN single point with Bader charges (24 atoms, 484 k-points, spin-polarised): 2.7 min on 16 vCPUs (Intel Xeon)."]}}